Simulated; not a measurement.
{"formula": "Sr6In2ON", "space_group": "Fm-3m", "property": "altermagnetism and spin splitting", "method": {"name": "r²SCAN+rVV10", "program": "dft", "known_error": "Its classing of a given order agreed with a second analysis for all 137 antiferromagnets in our tests, so it is as sure as the calculated order and structure."}, "notes": ["These values belong to the calculated collinear order, which may well not be the real one, and another order would have others.", "In the calculated order, spins are opposed in half of the In–In pairs at 5.22 Å and in half at 7.38 Å. The real crystal's pattern can be another.", "The remaining notes are on the crystal's structure and ground state.", "r²SCAN+rVV10 can choose the wrong magnetic order, or give one to a crystal that really has none."], "caution": "The crystal's structure or ground state is in some doubt; see the notes after the results.", "structure": {"cell": {"a": 10.435}, "sites": [["Sr", "24e", 0.252, 0, 0], ["In", "8c", 0.25, 0.25, 0.25], ["O", "4a", 0, 0, 0], ["N", "4b", 0.5, 0.5, 0.5]], "relaxed_in": "r²SCAN+rVV10", "starting_structure": "a calculated one from the Alexandria database"}, "values": {"is_altermagnet": false, "largest_spin_moment_within_a_sphere_μB": 0.41}, "ground_state": {"method": "r²SCAN+rVV10", "program": "dft", "energy_above_hull_meV_per_atom": 0, "magnetic_order": "antiferromagnetic"}, "notes_on_the_results": {"notes": ["It isn't an altermagnet, since a translation takes one spin's atoms to the other's, which makes the two spins' bands the same at every k-point. None of the orders that were searched is one.", "The remaining notes are on the crystal's structure and ground state.", "In its magnetic order, a distortion strains the crystal by up to 0.4% and shifts atoms by up to 0.03 Å, which is averaged out in the structure that is given.", "In r²SCAN+rVV10, a gap as narrow as this crystal's is often half the real one, or less."]}}